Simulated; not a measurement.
{"formula": "C10H13N5OS", "space_group": "C2", "property": "electric field gradients and quadrupole couplings", "method": {"name": "r²SCAN+rVV10", "program": "dft", "known_error": "In our tests on 74 crystals, 83 quadrupole couplings of various elements lay typically 10% from the measured ones, and within 25% four times in five, though small ones can be far off."}, "notes": ["The gradients are for atoms at rest. Vzz is the tensor's principal value of largest size. A coupling is the size of eQVzz/h, for the isotope's tabulated quadrupole moment Q (Stone, IAEA, INDC(NDS)-0833, 2021). A site's number counts its element's sites in the structure's order.", "Our tests had no ²H, and no ¹⁴N in a molecule. Where water or a CH₃, NH₃ or NH₄ group turns, a measured coupling is an average, and can be far smaller.", "The remaining notes are on the crystal's structure and ground state.", "In a crystal of molecules, the gap in r²SCAN+rVV10 was typically 35 to 45% narrower than by G₀W₀ in our tests."], "caution": "Some of these results are doubtful; see the notes after them.", "values": {"sites": {"C1": {"Vzz_1e21_V_per_m2": 1.88, "asymmetry": 0.23}, "C2": {"Vzz_1e21_V_per_m2": 2.08, "asymmetry": 0.64}, "C3": {"Vzz_1e21_V_per_m2": -2.54, "asymmetry": 0.45}, "C4": {"Vzz_1e21_V_per_m2": 2.2, "asymmetry": 0.2}, "C5": {"Vzz_1e21_V_per_m2": -2.29, "asymmetry": 0.17}, "C6": {"Vzz_1e21_V_per_m2": 4.52, "asymmetry": 0.06}, "C7": {"Vzz_1e21_V_per_m2": 1.92, "asymmetry": 0.23}, "C8": {"Vzz_1e21_V_per_m2": -3.19, "asymmetry": 0.41}, "C9": {"Vzz_1e21_V_per_m2": 2.09, "asymmetry": 0.16}, "C10": {"Vzz_1e21_V_per_m2": -1.59, "asymmetry": 0.57}, "H1": {"Vzz_1e21_V_per_m2": 2.91, "asymmetry": 0.1, "isotope": "2H", "quadrupole_coupling_size_MHz": 0.201, "highest_NQR_line_MHz": 0.156}, "H2": {"Vzz_1e21_V_per_m2": 2.55, "asymmetry": 0.07, "isotope": "2H", "quadrupole_coupling_size_MHz": 0.176, "highest_NQR_line_MHz": 0.135}, "H3": {"Vzz_1e21_V_per_m2": 3.59, "asymmetry": 0.21, "isotope": "2H", "quadrupole_coupling_size_MHz": 0.248, "highest_NQR_line_MHz": 0.199}, "H4": {"Vzz_1e21_V_per_m2": 2.68, "asymmetry": 0.09, "isotope": "2H", "quadrupole_coupling_size_MHz": 0.185, "highest_NQR_line_MHz": 0.143}, "H5": {"Vzz_1e21_V_per_m2": 2.9, "asymmetry": 0.07, "isotope": "2H", "quadrupole_coupling_size_MHz": 0.201, "highest_NQR_line_MHz": 0.154}, "H6": {"Vzz_1e21_V_per_m2": 2.78, "asymmetry": 0.1, "isotope": "2H", "quadrupole_coupling_size_MHz": 0.192, "highest_NQR_line_MHz": 0.149}, "H7": {"Vzz_1e21_V_per_m2": 3.32, "asymmetry": 0.17, "isotope": "2H", "quadrupole_coupling_size_MHz": 0.229, "highest_NQR_line_MHz": 0.182}, "H8": {"Vzz_1e21_V_per_m2": 3.04, "asymmetry": 0.18, "isotope": "2H", "quadrupole_coupling_size_MHz": 0.21, "highest_NQR_line_MHz": 0.167}, "H9": {"Vzz_1e21_V_per_m2": 2.64, "asymmetry": 0.05, "isotope": "2H", "quadrupole_coupling_size_MHz": 0.182, "highest_NQR_line_MHz": 0.139}, "H10": {"Vzz_1e21_V_per_m2": 2.63, "asymmetry": 0.09, "isotope": "2H", "quadrupole_coupling_size_MHz": 0.182, "highest_NQR_line_MHz": 0.14}, "H11": {"Vzz_1e21_V_per_m2": 2.93, "asymmetry": 0.09, "isotope": "2H", "quadrupole_coupling_size_MHz": 0.203, "highest_NQR_line_MHz": 0.156}, "H12": {"Vzz_1e21_V_per_m2": 3.32, "asymmetry": 0.16, "isotope": "2H", "quadrupole_coupling_size_MHz": 0.229, "highest_NQR_line_MHz": 0.181}, "H13": {"Vzz_1e21_V_per_m2": 2.9, "asymmetry": 0.09, "isotope": "2H", "quadrupole_coupling_size_MHz": 0.2, "highest_NQR_line_MHz": 0.154}, "O": {"Vzz_1e21_V_per_m2": 17.5, "asymmetry": 0.76, "isotope": "17O", "quadrupole_coupling_size_MHz": 10.8, "highest_NQR_line_MHz": 2.98}, "N1": {"Vzz_1e21_V_per_m2": -10.7, "asymmetry": 0.22, "Vzz_axis": "at 77° to the line to its nearest atom, an H", "isotope": "14N", "quadrupole_coupling_size_MHz": 5.29, "highest_NQR_line_MHz": 4.26}, "N2": {"Vzz_1e21_V_per_m2": 8.33, "asymmetry": 0.92, "Vzz_axis": "at 55° to its shortest bond (to C)", "isotope": "14N", "quadrupole_coupling_size_MHz": 4.12, "highest_NQR_line_MHz": 4.04}, "N3": {"Vzz_1e21_V_per_m2": -7.26, "asymmetry": 0.76, "Vzz_axis": "at 88° to the line to its nearest atom, an H", "isotope": "14N", "quadrupole_coupling_size_MHz": 3.59, "highest_NQR_line_MHz": 3.38}, "N4": {"Vzz_1e21_V_per_m2": -12.0, "asymmetry": 0.87, "Vzz_axis": "at 62° to the line to its nearest atom, an H", "isotope": "14N", "quadrupole_coupling_size_MHz": 5.94, "highest_NQR_line_MHz": 5.74}, "N5": {"Vzz_1e21_V_per_m2": -8.26, "asymmetry": 0.48, "Vzz_axis": "at 88° to its shortest bond (to C)", "isotope": "14N", "quadrupole_coupling_size_MHz": 4.08, "highest_NQR_line_MHz": 3.55}, "S": {"Vzz_1e21_V_per_m2": 22.4, "asymmetry": 0.46, "isotope": "33S", "quadrupole_coupling_size_MHz": 37.6, "highest_NQR_line_MHz": 19.4}}}, "structure": {"cell": {"a": 11.418, "b": 5.812, "c": 16.401, "beta": 95.52}, "sites": [["C", "4c", 0.0429, 0, 0.1878], ["C", "4c", 0.0799, 0.7015, 0.7129], ["C", "4c", 0.0874, 0.782, 0.2104], ["C", "4c", 0.1058, 0.1472, 0.1417], ["C", "4c", 0.1279, 0.5184, 0.6632], ["C", "4c", 0.1244, 0.6699, 0.9592], ["C", "4c", 0.1974, 0.7196, 0.1864], ["C", "4c", 0.2148, 0.0827, 0.1176], ["C", "4c", 0.2393, 0.3669, 0.8595], ["C", "4c", 0.2478, 0.8417, 0.4123], ["H", "4c", 0.0412, 0.057, 0.7941], ["H", "4c", 0.0622, 0.8533, 0.6732], ["H", "4c", 0.0731, 0.5088, 0.2856], ["H", "4c", 0.0558, 0.6287, 0.9103], ["H", "4c", 0.0713, 0.3162, 0.125], ["H", "4c", 0.0972, 0.8165, 0.9939], ["H", "4c", 0.1064, 0.1654, 0.3442], ["H", "4c", 0.1309, 0.0748, 0.5605], ["H", "4c", 0.1488, 0.7515, 0.7607], ["H", "4c", 0.1416, 0.5222, 0.9999], ["H", "4c", 0.1554, 0.3111, 0.8781], ["H", "4c", 0.1934, 0.3035, 0.4127], ["H", "4c", 0.2324, 0.5506, 0.2027], ["O", "4c", 0.2296, 0.7411, 0.9263], ["N", "4c", 0.023, 0.6229, 0.2512], ["N", "4c", 0.0752, 0.3278, 0.6389], ["N", "4c", 0.1532, 0.221, 0.5931], ["N", "4c", 0.1905, 0.2239, 0.3569], ["N", "4c", 0.2356, 0.5338, 0.6339], ["S", "4c", 0.1291, 0.7774, 0.4608]], "relaxed_in": "r²SCAN+rVV10", "starting_structure": "a measured one from the Crystallography Open Database"}, "ground_state": {"method": "r²SCAN+rVV10", "program": "dft", "energy_above_hull_meV_per_atom": 241, "magnetic_order": "none"}, "notes_on_the_results": {"notes": ["By Löwdin's projections, N1's p orbital along the axis of Vzz holds 1.71 electrons, and the two across it 1.20 each on average; N2's p orbital along the axis of Vzz holds 0.98 electrons, and the two across it 1.40 each on average; N4's p orbital along the axis of Vzz holds 1.77 electrons, and the two across it 1.16 each on average. These counts move charge from anions to cations, so they compare only between sites with like neighbours, and to about 0.03 electron. In our tests such counts followed large changes of a gradient, but not always those of about 10%.", "Where the asymmetry is near 1, Vzz's sign and axis say little."]}, "run_times": {"this_property": ["r²SCAN+rVV10 single point with electric field gradients (60 atoms, 80 k-points): 26 s on 16 vCPUs (AMD EPYC).", "r²SCAN+rVV10 single point (60 atoms, 80 k-points): 50 s on 16 vCPUs (AMD EPYC).", "Together these used 20 vCPU-minutes."]}}